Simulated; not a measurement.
{"formula": "CdF2", "space_group": "Fm-3m", "property": "sound and Debye temperature", "units": {"Debye temperature": "K", "longitudinal speed of sound": "km/s", "transverse speed of sound": "km/s"}, "notes": ["The starting structure is a measured one from the Crystallography Open Database, with 3 atoms in the primitive cell.", "A method without structure_from relaxed the crystal itself. Its time sums all of its runs on this crystal, with any search of magnetic orders. A method with structure_from starts from that ground state, whose runs its time leaves out, and so does one with relaxed_again_from, which then relaxes the crystal by its own method. Runs on elements and free atoms, which many crystals share, are mostly left out too. Machines differ, so like runs' times can differ severalfold. K-points are counted before symmetry."], "calculated": {"the local density approximation": [{"method": "LDA, from the elastic constants", "program": "our DFT code", "structure_from": "LDA", "calculation": "Christoffel's equation for sound", "values": {"longitudinal speed of sound": 5.1, "transverse speed of sound": 2.31, "Debye temperature": 330}, "vCPU_hours": 0.0067, "longest_run": "Our DFT code, LDA relaxation in a fixed cell for the elastic constants (3 atoms, 8×8×8 k-mesh, 3 steps): 3 s on 4 vCPUs (Intel Xeon)"}], "GGAs": [{"method": "AM05, from the elastic constants", "program": "VASP 6.6.1", "structure_from": "AM05", "calculation": "Christoffel's equation for sound", "values": {"longitudinal speed of sound": 4.72, "transverse speed of sound": 2.15, "Debye temperature": 297}}, {"method": "BLYP, from the elastic constants", "program": "our DFT code", "structure_from": "BLYP", "calculation": "Christoffel's equation for sound", "values": {"longitudinal speed of sound": 4.55, "transverse speed of sound": 2.06, "Debye temperature": 275}, "vCPU_hours": 0.0067, "longest_run": "Our DFT code, BLYP relaxation in a fixed cell for the elastic constants (3 atoms, 432 k-points, 3 steps): 3 s on 4 vCPUs (Intel Xeon)"}, {"method": "PBE, from the elastic constants", "program": "our DFT code", "structure_from": "PBE", "calculation": "Christoffel's equation for sound", "values": {"longitudinal speed of sound": 4.61, "transverse speed of sound": 2.09, "Debye temperature": 284}, "vCPU_hours": 0.0089, "longest_run": "Our DFT code, PBE relaxation in a fixed cell for the elastic constants (3 atoms, 432 k-points, 3 steps): 4 s on 4 vCPUs (Intel Xeon)"}, {"method": "PBEsol, from the elastic constants", "program": "our DFT code", "structure_from": "PBEsol", "calculation": "Christoffel's equation for sound", "values": {"longitudinal speed of sound": 4.84, "transverse speed of sound": 2.2, "Debye temperature": 307}, "vCPU_hours": 0.016, "longest_run": "Our DFT code, PBEsol relaxation in a fixed cell for the elastic constants (3 atoms, 8×8×8 k-mesh, 3 steps): 11 s on 4 vCPUs (Intel Xeon)"}, {"method": "revPBE, from the elastic constants", "program": "our DFT code", "structure_from": "revPBE", "calculation": "Christoffel's equation for sound", "values": {"longitudinal speed of sound": 4.37, "transverse speed of sound": 1.95, "Debye temperature": 256}, "vCPU_hours": 0.0056, "longest_run": "Our DFT code, revPBE relaxation in a fixed cell for the elastic constants (3 atoms, 432 k-points, 3 steps): 3 s on 4 vCPUs (Intel Xeon)"}, {"method": "RPBE, from the elastic constants", "program": "our DFT code", "structure_from": "RPBE", "calculation": "Christoffel's equation for sound", "values": {"longitudinal speed of sound": 4.3, "transverse speed of sound": 1.9, "Debye temperature": 247}, "vCPU_hours": 0.0044, "longest_run": "Our DFT code, RPBE relaxation in a fixed cell for the elastic constants (3 atoms, 432 k-points, 2 steps): 2 s on 4 vCPUs (Intel Xeon)"}], "GGAs with dispersion forces": [{"method": "BEEF-vdW, from the elastic constants", "program": "VASP 6.6.1", "structure_from": "BEEF-vdW", "calculation": "Christoffel's equation for sound", "values": {"longitudinal speed of sound": 4.48, "transverse speed of sound": 2.08, "Debye temperature": 279}}, {"method": "optB86b-vdW, from the elastic constants", "program": "VASP 6.6.1", "structure_from": "optB86b-vdW", "calculation": "Christoffel's equation for sound", "values": {"longitudinal speed of sound": 4.81, "transverse speed of sound": 2.19, "Debye temperature": 304}}, {"method": "optB88-vdW, from the elastic constants", "program": "VASP 6.6.1", "structure_from": "optB88-vdW", "calculation": "Christoffel's equation for sound", "values": {"longitudinal speed of sound": 4.79, "transverse speed of sound": 2.18, "Debye temperature": 302}}, {"method": "PBE+D3, from the elastic constants", "program": "our DFT code", "structure_from": "PBE+D3", "calculation": "Christoffel's equation for sound", "values": {"longitudinal speed of sound": 4.71, "transverse speed of sound": 2.16, "Debye temperature": 297}, "vCPU_hours": 0.0078, "longest_run": "Our DFT code, PBE+D3 relaxation in a fixed cell for the elastic constants (3 atoms, 432 k-points, 3 steps): 4 s on 4 vCPUs (Intel Xeon)"}, {"method": "rev-vdW-DF2, from the elastic constants", "program": "VASP 6.6.1", "structure_from": "rev-vdW-DF2", "calculation": "Christoffel's equation for sound", "values": {"longitudinal speed of sound": 4.76, "transverse speed of sound": 2.18, "Debye temperature": 302}}, {"method": "revPBE+D3, from the elastic constants", "program": "our DFT code", "structure_from": "revPBE+D3", "calculation": "Christoffel's equation for sound", "values": {"longitudinal speed of sound": 4.59, "transverse speed of sound": 2.11, "Debye temperature": 288}, "vCPU_hours": 0.0067, "longest_run": "Our DFT code, revPBE+D3 relaxation in a fixed cell for the elastic constants (3 atoms, 432 k-points, 3 steps): 4 s on 4 vCPUs (Intel Xeon)"}, {"method": "rVV10, from the elastic constants", "program": "VASP 6.6.1", "structure_from": "rVV10", "calculation": "Christoffel's equation for sound", "values": {"longitudinal speed of sound": 4.82, "transverse speed of sound": 2.19, "Debye temperature": 302}}, {"method": "vdW-DF-cx, from the elastic constants", "program": "VASP 6.6.1", "structure_from": "vdW-DF-cx", "calculation": "Christoffel's equation for sound", "values": {"longitudinal speed of sound": 4.78, "transverse speed of sound": 2.19, "Debye temperature": 305}}, {"method": "vdW-DF2, from the elastic constants", "program": "VASP 6.6.1", "structure_from": "vdW-DF2", "calculation": "Christoffel's equation for sound", "values": {"longitudinal speed of sound": 4.66, "transverse speed of sound": 2.13, "Debye temperature": 287}}, {"method": "vdW-DF3-opt2, from the elastic constants", "program": "VASP 6.6.1", "structure_from": "vdW-DF3-opt2", "calculation": "Christoffel's equation for sound", "values": {"longitudinal speed of sound": 4.81, "transverse speed of sound": 2.2, "Debye temperature": 306}}], "meta-GGAs": [{"method": "LAK, from the elastic constants", "program": "VASP 6.6.1", "structure_from": "LAK", "calculation": "Christoffel's equation for sound", "values": {"longitudinal speed of sound": 5.17, "transverse speed of sound": 2.47, "Debye temperature": 344}}, {"method": "MS2, from the elastic constants", "program": "VASP 6.6.1", "structure_from": "MS2", "calculation": "Christoffel's equation for sound", "values": {"longitudinal speed of sound": 4.89, "transverse speed of sound": 2.26, "Debye temperature": 316}}, {"method": "OFR2, from the elastic constants", "program": "VASP 6.6.1", "structure_from": "OFR2", "calculation": "Christoffel's equation for sound", "values": {"longitudinal speed of sound": 4.91, "transverse speed of sound": 2.25, "Debye temperature": 317}}, {"method": "revTPSS, from the elastic constants", "program": "VASP 6.6.1", "structure_from": "revTPSS", "calculation": "Christoffel's equation for sound", "values": {"longitudinal speed of sound": 4.81, "transverse speed of sound": 2.26, "Debye temperature": 314}}, {"method": "r²SCAN+D3, from the elastic constants", "program": "our DFT code", "structure_from": "r²SCAN+D3", "calculation": "Christoffel's equation for sound", "values": {"longitudinal speed of sound": 5.03, "transverse speed of sound": 2.34, "Debye temperature": 330}, "vCPU_hours": 0.021, "longest_run": "Our DFT code, r²SCAN+D3 relaxation in a fixed cell for the elastic constants (3 atoms, 8×8×8 k-mesh, 3 steps): 14 s on 4 vCPUs (Intel Xeon)"}, {"method": "r²SCAN+D4, from the elastic constants", "program": "our DFT code", "structure_from": "r²SCAN+D4", "calculation": "Christoffel's equation for sound", "values": {"longitudinal speed of sound": 5.02, "transverse speed of sound": 2.34, "Debye temperature": 329}, "vCPU_hours": 0.056, "longest_run": "Our DFT code, r²SCAN+D4 relaxation in a fixed cell for the elastic constants (3 atoms, 8×8×8 k-mesh, 3 steps): 23 s on 4 vCPUs (Intel Xeon)"}, {"method": "r²SCAN+rVV10, from the elastic constants", "program": "our DFT code", "structure_from": "r²SCAN+rVV10", "calculation": "Christoffel's equation for sound", "values": {"longitudinal speed of sound": 5.06, "transverse speed of sound": 2.35, "Debye temperature": 332}, "vCPU_hours": 0.016, "longest_run": "Our DFT code, r²SCAN+rVV10 relaxation in a fixed cell for the elastic constants (3 atoms, 8×8×8 k-mesh, 3 steps): 7 s on 4 vCPUs (Intel Xeon)"}, {"method": "r²SCAN, from the elastic constants", "program": "our DFT code", "structure_from": "r²SCAN", "calculation": "Christoffel's equation for sound", "values": {"longitudinal speed of sound": 4.99, "transverse speed of sound": 2.33, "Debye temperature": 326}, "vCPU_hours": 0.013, "longest_run": "Our DFT code, r²SCAN relaxation in a fixed cell for the elastic constants (3 atoms, 8×8×8 k-mesh, 3 steps): 6 s on 4 vCPUs (Intel Xeon)"}, {"method": "r²SCAN, from the elastic constants", "program": "VASP 6.6.1", "structure_from": "r²SCAN", "calculation": "Christoffel's equation for sound", "values": {"longitudinal speed of sound": 5.01, "transverse speed of sound": 2.33, "Debye temperature": 327}}, {"method": "SCAN, from the elastic constants", "program": "VASP 6.6.1", "structure_from": "SCAN", "calculation": "Christoffel's equation for sound", "values": {"longitudinal speed of sound": 5.02, "transverse speed of sound": 2.37, "Debye temperature": 332}}], "hybrid functionals": [{"method": "B3LYP, from the polycrystal's moduli", "program": "our DFT code", "structure_from": "B3LYP", "calculation": "small strains in a hybrid", "notes": ["Our DFT code strained the relaxed crystal in B3LYP. Its stresses are corrected for a coarse k-mesh by runs of r²SCAN."], "values": {"Debye temperature": 310}, "vCPU_hours": 0.047, "longest_run": "Our DFT code, r²SCAN relaxation in a fixed cell for the elastic constants (3 atoms, 432 k-points, 3 steps): 5 s on 4 vCPUs (AMD EPYC)"}, {"method": "HSE06+D3, from the polycrystal's moduli", "program": "our DFT code", "structure_from": "HSE06+D3", "calculation": "small strains in HSE06", "notes": ["Our DFT code strained the relaxed crystal in HSE06+D3. Its stresses are corrected for a coarse k-mesh by runs of r²SCAN+rVV10."], "values": {"Debye temperature": 326}, "vCPU_hours": 0.12, "longest_run": "Our DFT code, HSE06+D3 relaxation in a fixed cell for the elastic constants (3 atoms, 4×4×4 k-mesh, 2 steps): 13 s on 16 vCPUs (Intel Xeon)"}, {"method": "HSE06, from the polycrystal's moduli", "program": "our DFT code", "structure_from": "HSE06", "calculation": "small strains in HSE06", "notes": ["Our DFT code strained the relaxed crystal in HSE06. Its stresses are corrected for a coarse k-mesh by runs of r²SCAN."], "values": {"Debye temperature": 314}, "vCPU_hours": 0.13, "longest_run": "Our DFT code, r²SCAN relaxation in a fixed cell for the elastic constants (3 atoms, 432 k-points, 3 steps): 16 s on 4 vCPUs (Intel Xeon)"}, {"method": "HSEsol, from the polycrystal's moduli", "program": "our DFT code", "structure_from": "HSEsol", "calculation": "small strains in a hybrid", "notes": ["Our DFT code strained the relaxed crystal in HSEsol. Its stresses are corrected for a coarse k-mesh by runs of r²SCAN."], "values": {"Debye temperature": 333}, "vCPU_hours": 0.097, "longest_run": "Our DFT code, HSEsol relaxation in a fixed cell for the elastic constants (3 atoms, 4×4×4 k-mesh, 4 steps): 9 s on 16 vCPUs (Intel Xeon)"}, {"method": "PBE0, from the polycrystal's moduli", "program": "our DFT code", "structure_from": "PBE0", "calculation": "small strains in a hybrid", "notes": ["Our DFT code strained the relaxed crystal in PBE0. Its stresses are corrected for a coarse k-mesh by runs of r²SCAN."], "values": {"Debye temperature": 317}, "vCPU_hours": 0.06, "longest_run": "Our DFT code, PBE0 relaxation in a fixed cell for the elastic constants (3 atoms, 4×4×4 k-mesh, 2 steps): 6 s on 16 vCPUs (Intel Xeon)"}, {"method": "r²SCAN0, from the polycrystal's moduli", "program": "our DFT code", "structure_from": "r²SCAN0", "calculation": "small strains in a hybrid", "notes": ["Our DFT code strained the relaxed crystal in r²SCAN0. Its stresses are corrected for a coarse k-mesh by runs of r²SCAN."], "values": {"Debye temperature": 342}, "vCPU_hours": 0.16, "longest_run": "Our DFT code, r²SCAN0 relaxation in a fixed cell for the elastic constants (3 atoms, 4×4×4 k-mesh, 2 steps): 25 s on 16 vCPUs (AMD EPYC)"}, {"method": "r²SCANh, from the polycrystal's moduli", "program": "our DFT code", "structure_from": "r²SCANh", "calculation": "small strains in a hybrid", "notes": ["Our DFT code strained the relaxed crystal in r²SCANh. Its stresses are corrected for a coarse k-mesh by runs of r²SCAN."], "values": {"Debye temperature": 336}, "vCPU_hours": 0.066, "longest_run": "Our DFT code, r²SCANh relaxation in a fixed cell for the elastic constants (3 atoms, 4×4×4 k-mesh, 2 steps): 6 s on 16 vCPUs (AMD EPYC)"}]}}